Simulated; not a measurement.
{"formula": "Li3Nd2(BO3)3", "space_group": "P2_1/c", "property": "Bader charges", "method": {"name": "r²SCAN, with Bader's analysis of the density", "program": "our DFT code", "known_error": "In our tests on ten compounds of lanthanides with 4f in the core, our DFT code's charge on the lanthanide was 0.03 to 0.08 e higher than VASP's, and no other element's differed by more."}, "notes": ["Sites are numbered by element in the order of the structure's list, and are given only where an element's atoms differ by 0.05 e or more.", "A Bader charge is not an oxidation state: in a salt it's usually smaller, and in an alloy it also counts how the atoms share the space.", "Our own script averages the atoms' charges, and gives any maximum of the density on a bond between two like atoms of a non-metal or metalloid to those atoms.", "The remaining notes are on the crystal's structure and ground state.", "Nd is calculated as trivalent, with its 4f electrons held in the core, so their moment and levels are left out. Its PAW file is pslibrary's, regenerated with an added f projector that was set by agreement with VASP.", "The gap in r²SCAN is usually too narrow, but the 4f levels that are left out, above all Pr's and Tb's, can really lie inside a wide gap, and make the real one narrower still."], "values": {"mean_charges_e": {"Li": 0.9, "Nd": 2.29, "B": 2.4, "O": -1.61}, "charges_of_unlike_sites_e": {"O1": -1.57, "O2": -1.62, "O3": -1.6, "O4": -1.62, "O5": -1.64, "O6": -1.64, "O7": -1.6, "O8": -1.59, "O9": -1.6}, "mean_basin_volumes_Å3": {"Li": 3.1, "Nd": 15.8, "B": 1.5, "O": 14.4}}, "structure": {"cell": {"a": 5.773, "b": 14.114, "c": 9.341, "beta": 113.05}, "sites": [["Li", "4e", 0.0515, 0.1113, 0.2088], ["Li", "4e", 0.4236, 0.6657, 0.4953], ["Li", "4e", 0.4174, 0.2151, 0.2094], ["Nd", "4e", 0.0587, 0.6641, 0.6922], ["Nd", "4e", 0.3467, 0.0027, 0.6595], ["B", "4e", 0.1134, 0.6768, 0.0176], ["B", "4e", 0.2634, 0.0146, 0.0136], ["B", "4e", 0.3841, 0.1636, 0.4715], ["O", "4e", 0.045, 0.5945, 0.9311], ["O", "4e", 0.0922, 0.7376, 0.4447], ["O", "4e", 0.1542, 0.0068, 0.8539], ["O", "4e", 0.212, 0.6694, 0.1776], ["O", "4e", 0.3102, 0.1025, 0.0815], ["O", "4e", 0.3205, 0.2426, 0.3786], ["O", "4e", 0.3247, 0.5655, 0.6052], ["O", "4e", 0.3346, 0.0745, 0.4064], ["O", "4e", 0.4939, 0.169, 0.6313]], "relaxed_in": "r²SCAN", "starting_structure": "a measured one from the Crystallography Open Database"}, "ground_state": {"method": "r²SCAN", "program": "our DFT code", "energy_above_hull_meV_per_atom": 0, "magnetic_order_without_4f_moments": "none"}, "run_times": {"this_property": ["Our DFT code, r²SCAN single point with Bader charges (68 atoms, 64 k-points): 57 s on 16 vCPUs (AMD EPYC)."]}}